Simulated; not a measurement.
{"material": "amorphous Dy₀.₆Al₀.₄O₁.₅ on monolayer WS₂", "family": "amorphous insulators on monolayer channels", "design": {"channel": "WS2", "host": "Dy", "guest": "Al", "share": 0.4, "nitrogen": 0}, "what": "one periodic stack of amorphous Dy₀.₆Al₀.₄O₁.₅ and monolayer WS₂, with two interfaces", "formula": "Al19Dy29W12H8O76S24", "method": "A stack is periodic, with one perfect trigonal prismatic sheet of 12 formula units between the two faces of a film of the insulator. The film was melted and quenched alone by the learned potential PET-MAD, with every mass set to 25 u, and four hydrogens on each face, which extra anions balance (two H₂O in an oxide). Restraints kept it within 21 Å, the anions apart, and each hydrogen on an anion near its face. That potential, with D3's dispersion, laid the sheet on the film and set the stack's height. Then r²SCAN+rVV10 relaxed its atoms for up to about eight steps at Γ, and r²SCAN at one other k-point lined up the sheet and the film's middle by the potentials at their atoms. The insulator's edges are medians over 6 cells of the glass alone, which PET-MAD quenched and r²SCAN relaxed. They are from PBE0 with 1/ε∞ of exact exchange, in one snapshot of PET-MAD's zero-point and 300 K vibrations. The sheet is cut from the 2H crystal, as r²SCAN+rVV10 relaxes that. Its edges are the free sheet's in HSE06, each moved as spin–orbit coupling moves r²SCAN's. The code is our DFT code, but for the crystal, the spin–orbit shifts and the glass's ε∞, which are VASP's.", "check_against_measurements": {"summary": "This method failed its check, against 20 barriers for holes by photoemission on MoS₂ and WS₂ of one or more layers. A change of insulator was 1.31 eV off (root mean square), where 0.5 was allowed and predicting no change gives 1.28. The values were 1.0 eV off, and the worst, one each of TiO₂ and ZnO, 2.5 eV. Three changes of channel on silica were 0.95 eV off, against 0.57. Six conduction edges by internal photoemission were from 0.4 eV too low to 1.4 eV too high. These figures are from before hydrogen was tethered to the anions in the melt. The channel's gap, which the barrier for electrons subtracts, is unchecked, as are the density, the permittivity and the bonds.", "properties": {}}, "known_limit": "Where our DFT code holds a lanthanide's 4f shell in the core, it uses pslibrary's PAW files with an added f projector. That projector was set by agreement with VASP, so a repeat in VASP isn't wholly independent.", "caveats": ["The barriers rest on the dipoles of the film's faces, which the potential and the assumed amount of hydrogen set, and the standard errors leave that out. The potential feels no long-range field, and nothing keeps a film unpolarised. So a stack's barriers are for the film's middle, between faces whose own can differ by 2 eV. An insulator that is grown on a sheet may meet it quite differently, and its screening of the sheet's gap isn't included.", "A stack has a gap if r²SCAN gives it over 0.3 eV at its one k-point. The others are averaged in, and the mean is unsound if they are the majority.", "The learned potential treated Dy as Y. DFT has Dy with its 4f shell in the core, so the edges leave out any 4f levels.", "By our own rule, a cell is partly crystallised if its cations' strongest Bragg peak is over half a perfect crystal's. Glassy ones have 0.15 to 0.4 of it, and some lie between.", "The hybrid's gaps of these glasses can miss those of real films by about 2 eV either way. Silica's is 9.9 eV against a measured 8.9 (Afanas'ev and Stesmans, 2000).", "The quick quench leaves defects in some films, such as molecules of water, or silicon with under four anions."], "this_stack": {"electron_barrier_ev": 2.935, "hole_barrier_ev": 1.238, "r2scan_gap_at_one_k_point_ev": 2.003}, "mean_of_all_stacks": {"electron_barrier_ev": 2.93, "hole_barrier_ev": 1.237, "percent_with_a_gap": 100.0}, "partly_crystallised": false, "strongest_bragg_peak_of_the_cations": 0.322, "closest_pair_across_without_hydrogen": {"atoms": "S–O", "angstrom": 2.97}, "hydrogens_on_no_anion": 0, "oxygens_with_two_or_more_hydrogens": 0, "quench_ps": 13.8, "structure_from_learned_potential": {"lattice_angstrom": [[10.97, 0.0, 0.0], [-5.485, 9.5, 0.0], [0.0, 0.0, 24.65]], "sites_fractional": [["W", 0.1699, 0.6501, 0.0605], ["S", 0.8344, 0.315, 0.9973], ["S", 0.8356, 0.3156, 0.1238], ["W", 0.3362, 0.984, 0.0607], ["S", 0.0032, 0.6468, 0.9958], ["S", 0.0018, 0.6499, 0.1223], ["W", 0.1697, 0.15, 0.0589], ["S", 0.8357, 0.8154, 0.9942], ["S", 0.8355, 0.8148, 0.1202], ["W", 0.3358, 0.4827, 0.0593], ["S", 0.0035, 0.1512, 0.9958], ["S", 0.0008, 0.1469, 0.1221], ["W", 0.5041, 0.8169, 0.0597], ["S", 0.1685, 0.4837, 0.997], ["S", 0.1695, 0.483, 0.1233], ["W", 0.5016, 0.316, 0.06], ["S", 0.1709, 0.9833, 0.9957], ["S", 0.1652, 0.9811, 0.1223], ["W", 0.6688, 0.6481, 0.058], ["S", 0.3361, 0.3168, 0.9958], ["S", 0.3345, 0.3163, 0.1231], ["W", 0.8361, 0.9821, 0.0579], ["S", 0.5011, 0.6498, 0.9957], ["S", 0.5047, 0.6503, 0.1218], ["W", 0.6691, 0.1494, 0.0605], ["S", 0.3372, 0.8178, 0.9981], ["S", 0.3381, 0.8175, 0.1239], ["W", 0.8347, 0.4816, 0.0598], ["S", 0.5025, 0.1493, 0.9971], ["S", 0.5031, 0.1503, 0.1242], ["W", 0.0024, 0.8152, 0.0579], ["S", 0.6684, 0.4806, 0.9957], ["S", 0.6688, 0.4841, 0.1228], ["W", 0.0019, 0.3162, 0.06], ["S", 0.6689, 0.9842, 0.9958], ["S", 0.6717, 0.9822, 0.1222], ["Dy", 0.6718, 0.3967, 0.3563], ["Dy", 0.6824, 0.1852, 0.7652], ["Dy", 0.3417, 0.3061, 0.585], ["Dy", 0.998, 0.0831, 0.6223], ["O", 0.9027, 0.8478, 0.6099], ["O", 0.7991, 0.0407, 0.5785], ["O", 0.8166, 0.7202, 0.765], ["O", 0.4201, 0.6921, 0.3476], ["Al", 0.808, 0.1666, 0.532], ["Al", 0.2055, 0.4927, 0.728], ["Al", 0.483, 0.5413, 0.6632], ["Dy", 0.0983, 0.9703, 0.4139], ["O", 0.1931, 0.1244, 0.8121], ["Al", 0.3278, 0.0564, 0.6329], ["O", 0.8773, 0.7724, 0.4151], ["O", 0.559, 0.804, 0.5213], ["O", 0.5864, 0.5362, 0.3145], ["Dy", 0.0638, 0.4735, 0.5092], ["Dy", 0.9099, 0.3976, 0.6508], ["O", 0.6524, 0.6822, 0.6721], ["O", 0.2478, 0.2746, 0.3207], ["O", 0.9071, 0.2323, 0.7815], ["O", 0.1318, 0.5205, 0.6687], ["Dy", 0.7797, 0.0648, 0.2858], ["O", 0.5467, 0.9887, 0.3308], ["O", 0.4449, 0.3684, 0.6708], ["Dy", 0.1306, 0.8267, 0.3028], ["O", 0.8582, 0.3347, 0.5584], ["O", 0.9478, 0.2238, 0.6654], ["O", 0.7114, 0.0172, 0.7263], ["Dy", 0.0716, 0.8484, 0.5635], ["O", 0.2202, 0.7617, 0.8834], ["O", 0.925, 0.2059, 0.4753], ["O", 0.1174, 0.7962, 0.7682], ["O", 0.1924, 0.334, 0.7486], ["Dy", 0.4718, 0.0789, 0.3977], ["O", 0.733, 0.4773, 0.6292], ["Dy", 0.3913, 0.4743, 0.3736], ["O", 0.6945, 0.992, 0.425], ["O", 0.2795, 0.0248, 0.3525], ["O", 0.7053, 0.8703, 0.3356], ["O", 0.8965, 0.5266, 0.7197], ["O", 0.7584, 0.5177, 0.442], ["O", 0.258, 0.0557, 0.2502], ["Al", 0.9339, 0.6312, 0.4075], ["O", 0.969, 0.7797, 0.238], ["Dy", 0.0947, 0.5301, 0.8762], ["O", 0.0955, 0.7835, 0.6527], ["O", 0.9755, 0.3064, 0.8942], ["Dy", 0.3517, 0.2595, 0.7544], ["O", 0.5604, 0.627, 0.4274], ["Dy", 0.8594, 0.6875, 0.6783], ["Al", 0.5642, 0.8617, 0.3714], ["O", 0.9241, 0.0125, 0.8478], ["O", 0.658, 0.0887, 0.2261], ["O", 0.4396, 0.5442, 0.595], ["Dy", 0.3098, 0.7006, 0.6261], ["O", 0.2625, 0.4722, 0.8651], ["Al", 0.8223, 0.1733, 0.4111], ["O", 0.9753, 0.624, 0.5412], ["O", 0.4336, 0.8589, 0.429], ["O", 0.8093, 0.905, 0.2366], ["O", 0.9729, 0.0183, 0.7151], ["O", 0.0137, 0.9449, 0.3202], ["O", 0.4864, 0.2059, 0.6131], ["O", 0.4736, 0.4632, 0.7944], ["Dy", 0.4266, 0.5817, 0.505], ["Dy", 0.009, 0.9273, 0.7879], ["Al", 0.065, 0.1611, 0.494], ["O", 0.597, 0.598, 0.8758], ["O", 0.2559, 0.6192, 0.5439], ["Dy", 0.0925, 0.2513, 0.83], ["O", 0.5988, 0.3359, 0.745], ["Al", 0.5708, 0.9313, 0.4791], ["Dy", 0.6865, 0.7923, 0.5862], ["O", 0.7091, 0.2417, 0.3992], ["Al", 0.3199, 0.6378, 0.2863], ["O", 0.3806, 0.5892, 0.7011], ["O", 0.1965, 0.0766, 0.6021], ["O", 0.2854, 0.7743, 0.272], ["Dy", 0.4628, 0.0246, 0.2559], ["O", 0.1238, 0.2607, 0.5545], ["O", 0.9123, 0.5417, 0.8338], ["Al", 0.8974, 0.1271, 0.7259], ["O", 0.4337, 0.3644, 0.5079], ["Al", 0.0935, 0.2957, 0.3151], ["O", 0.3213, 0.0652, 0.4621], ["Al", 0.5978, 0.3292, 0.6682], ["O", 0.1483, 0.5635, 0.7839], ["Al", 0.0114, 0.6037, 0.7733], ["Al", 0.3557, 0.2382, 0.4565], ["O", 0.353, 0.8218, 0.7178], ["Dy", 0.6982, 0.5258, 0.8049], ["Al", 0.2161, 0.8588, 0.7066], ["Al", 0.4366, 0.5657, 0.839], ["O", 0.5432, 0.8396, 0.6366], ["O", 0.3501, 0.9227, 0.6049], ["O", 0.4621, 0.3104, 0.3984], ["Dy", 0.0488, 0.0295, 0.2338], ["O", 0.5119, 0.0495, 0.8129], ["O", 0.1843, 0.2083, 0.4398], ["O", 0.1134, 0.776, 0.3915], ["O", 0.6869, 0.2254, 0.6729], ["O", 0.8739, 0.5938, 0.3379], ["O", 0.6252, 0.0864, 0.5182], ["O", 0.9371, 0.2104, 0.3565], ["O", 0.1833, 0.4856, 0.3218], ["Dy", 0.7548, 0.481, 0.5368], ["O", 0.4746, 0.7299, 0.8101], ["O", 0.0106, 0.1966, 0.2567], ["O", 0.4108, 0.5847, 0.2436], ["O", 0.7045, 0.6517, 0.5235], ["Al", 0.3278, 0.1711, 0.3093], ["Dy", 0.2306, 0.6566, 0.4004], ["Dy", 0.3552, 0.8406, 0.8089], ["O", 0.5093, 0.2224, 0.3025], ["O", 0.0143, 0.5328, 0.4335], ["Al", 0.7222, 0.6607, 0.4521], ["Dy", 0.8018, 0.7556, 0.3138], ["O", 0.2632, 0.505, 0.4427], ["O", 0.023, 0.9845, 0.5026], ["O", 0.2976, 0.0458, 0.7032], ["Dy", 0.5671, 0.7983, 0.726], ["Dy", 0.5885, 0.0464, 0.6135], ["H", 0.7463, 0.863, 0.2065], ["H", 0.9507, 0.7152, 0.2085], ["H", 0.3716, 0.5369, 0.2101], ["H", 0.5365, 0.5309, 0.281], ["H", 0.8755, 0.2453, 0.8942], ["H", 0.8273, 0.9837, 0.8547], ["H", 0.2358, 0.8232, 0.9136], ["H", 0.639, 0.6635, 0.9051]]}, "structure_after_r2scan": {"lattice_angstrom": [[10.97, 0.0, 0.0], [-5.485, 9.5, 0.0], [0.0, 0.0, 24.65]], "sites_fractional": [["W", 0.1544, 0.5813, 0.0602], ["S", 0.8176, 0.2445, 0.9965], ["S", 0.8192, 0.2475, 0.1241], ["W", 0.3196, 0.9139, 0.0595], ["S", 0.9878, 0.579, 0.9952], ["S", 0.9854, 0.5814, 0.1225], ["W", 0.1535, 0.0813, 0.0582], ["S", 0.8197, 0.7475, 0.9939], ["S", 0.8188, 0.7465, 0.1213], ["W", 0.3201, 0.4143, 0.0592], ["S", 0.9864, 0.0832, 0.995], ["S", 0.9855, 0.0793, 0.1217], ["W", 0.4871, 0.7472, 0.0597], ["S", 0.1531, 0.4147, 0.9965], ["S", 0.1539, 0.4144, 0.1238], ["W", 0.486, 0.2471, 0.059], ["S", 0.1542, 0.9147, 0.995], ["S", 0.1506, 0.9133, 0.1222], ["W", 0.6531, 0.5802, 0.0576], ["S", 0.3203, 0.2484, 0.9949], ["S", 0.3193, 0.2471, 0.1227], ["W", 0.8189, 0.9132, 0.058], ["S", 0.485, 0.5808, 0.995], ["S", 0.4888, 0.58, 0.1223], ["W", 0.6526, 0.0803, 0.0605], ["S", 0.3213, 0.747, 0.9966], ["S", 0.3212, 0.7486, 0.124], ["W", 0.8192, 0.4124, 0.0591], ["S", 0.4866, 0.0799, 0.9958], ["S", 0.4853, 0.081, 0.1234], ["W", 0.986, 0.7473, 0.0579], ["S", 0.653, 0.4124, 0.9947], ["S", 0.6531, 0.4146, 0.1222], ["W", 0.9857, 0.2486, 0.0597], ["S", 0.6518, 0.9143, 0.9954], ["S", 0.654, 0.9136, 0.123], ["Dy", 0.6745, 0.4104, 0.3582], ["Dy", 0.6934, 0.2153, 0.7641], ["Dy", 0.3457, 0.3307, 0.5863], ["Dy", 0.0023, 0.1057, 0.621], ["O", 0.9097, 0.8712, 0.6091], ["O", 0.8034, 0.0608, 0.5779], ["O", 0.8302, 0.7465, 0.7636], ["O", 0.4181, 0.7006, 0.3507], ["Al", 0.8116, 0.1855, 0.5311], ["Al", 0.2125, 0.518, 0.7272], ["Al", 0.4903, 0.5672, 0.664], ["Dy", 0.1017, 0.9876, 0.4139], ["O", 0.2023, 0.152, 0.8126], ["Al", 0.3329, 0.0807, 0.633], ["O", 0.8776, 0.7878, 0.4149], ["O", 0.5627, 0.8225, 0.5217], ["O", 0.5865, 0.5465, 0.3171], ["Dy", 0.0692, 0.4876, 0.5106], ["Dy", 0.9166, 0.4234, 0.6493], ["O", 0.6593, 0.7087, 0.6729], ["O", 0.2493, 0.2799, 0.3201], ["O", 0.9168, 0.259, 0.7807], ["O", 0.1387, 0.5471, 0.6683], ["Dy", 0.7778, 0.0666, 0.2849], ["O", 0.5518, 0.0005, 0.3326], ["O", 0.4517, 0.3942, 0.671], ["Dy", 0.1236, 0.8258, 0.3068], ["O", 0.8605, 0.3524, 0.5583], ["O", 0.9551, 0.2506, 0.6641], ["O", 0.719, 0.0464, 0.7254], ["Dy", 0.079, 0.8711, 0.5637], ["O", 0.226, 0.7912, 0.8846], ["O", 0.9286, 0.223, 0.4746], ["O", 0.1273, 0.821, 0.7687], ["O", 0.2018, 0.3603, 0.7482], ["Dy", 0.4746, 0.0951, 0.3975], ["O", 0.7386, 0.5023, 0.6293], ["Dy", 0.385, 0.4786, 0.3771], ["O", 0.6997, 0.0039, 0.4254], ["O", 0.2805, 0.0317, 0.3513], ["O", 0.7023, 0.8767, 0.3352], ["O", 0.9018, 0.5486, 0.7197], ["O", 0.7604, 0.5336, 0.4427], ["O", 0.2613, 0.0636, 0.2485], ["Al", 0.9369, 0.6454, 0.4101], ["O", 0.9702, 0.7837, 0.2394], ["Dy", 0.1059, 0.5592, 0.8737], ["O", 0.102, 0.8094, 0.6537], ["O", 0.9856, 0.3365, 0.8948], ["Dy", 0.3612, 0.2863, 0.7544], ["O", 0.5602, 0.6407, 0.4279], ["Dy", 0.8661, 0.7107, 0.677], ["Al", 0.5658, 0.8715, 0.3732], ["O", 0.9307, 0.0384, 0.8439], ["O", 0.643, 0.0643, 0.2233], ["O", 0.4455, 0.5702, 0.5959], ["Dy", 0.318, 0.7236, 0.6244], ["O", 0.2731, 0.5009, 0.8652], ["Al", 0.8251, 0.1853, 0.4103], ["O", 0.9792, 0.6431, 0.5437], ["O", 0.4378, 0.8762, 0.43], ["O", 0.81, 0.9061, 0.2364], ["O", 0.9806, 0.046, 0.7136], ["O", 0.0155, 0.9546, 0.3202], ["O", 0.4912, 0.2307, 0.6132], ["O", 0.4824, 0.4903, 0.7939], ["Dy", 0.4318, 0.6006, 0.506], ["Dy", 0.0205, 0.9558, 0.7846], ["Al", 0.0719, 0.1836, 0.4927], ["O", 0.6113, 0.6321, 0.8735], ["O", 0.2617, 0.6425, 0.5426], ["Dy", 0.101, 0.2779, 0.8286], ["O", 0.6062, 0.3625, 0.7442], ["Al", 0.5759, 0.9496, 0.4795], ["Dy", 0.6919, 0.814, 0.5866], ["O", 0.7138, 0.2555, 0.3985], ["Al", 0.3193, 0.6449, 0.2895], ["O", 0.3869, 0.6155, 0.7008], ["O", 0.2015, 0.1005, 0.6021], ["O", 0.2841, 0.7815, 0.2761], ["Dy", 0.4576, 0.0225, 0.2596], ["O", 0.1295, 0.2862, 0.5529], ["O", 0.9202, 0.5659, 0.8332], ["Al", 0.9049, 0.1543, 0.7246], ["O", 0.4375, 0.3813, 0.5094], ["Al", 0.0933, 0.2986, 0.3144], ["O", 0.3215, 0.0777, 0.462], ["Al", 0.6035, 0.3539, 0.6678], ["O", 0.1548, 0.5872, 0.7835], ["Al", 0.0186, 0.629, 0.7725], ["Al", 0.3607, 0.2524, 0.4588], ["O", 0.3644, 0.85, 0.7188], ["Dy", 0.7084, 0.5526, 0.803], ["Al", 0.2254, 0.8834, 0.7069], ["Al", 0.4467, 0.5942, 0.838], ["O", 0.5495, 0.8647, 0.6363], ["O", 0.3557, 0.9465, 0.6054], ["O", 0.4681, 0.3236, 0.401], ["Dy", 0.0492, 0.031, 0.2358], ["O", 0.5239, 0.0793, 0.8127], ["O", 0.1935, 0.2302, 0.4388], ["O", 0.1151, 0.7917, 0.396], ["O", 0.6934, 0.2511, 0.6722], ["O", 0.8832, 0.6102, 0.3395], ["O", 0.629, 0.1055, 0.5175], ["O", 0.9374, 0.2145, 0.3556], ["O", 0.1852, 0.4876, 0.3216], ["Dy", 0.76, 0.5006, 0.5376], ["O", 0.4811, 0.7582, 0.8103], ["O", 0.0097, 0.1997, 0.2556], ["O", 0.4122, 0.6013, 0.2432], ["O", 0.7061, 0.6691, 0.5239], ["Al", 0.3292, 0.1774, 0.3073], ["Dy", 0.2374, 0.6768, 0.405], ["Dy", 0.3654, 0.8718, 0.8096], ["O", 0.5118, 0.2294, 0.3048], ["O", 0.0177, 0.548, 0.4359], ["Al", 0.723, 0.6766, 0.4524], ["Dy", 0.8019, 0.7636, 0.3159], ["O", 0.2625, 0.5177, 0.4451], ["O", 0.0307, 0.0074, 0.5022], ["O", 0.3039, 0.0707, 0.7036], ["Dy", 0.5719, 0.827, 0.7251], ["Dy", 0.5942, 0.0711, 0.6129], ["H", 0.7321, 0.8649, 0.2115], ["H", 0.9485, 0.7153, 0.2113], ["H", 0.3583, 0.5292, 0.2171], ["H", 0.5363, 0.5453, 0.2843], ["H", 0.8854, 0.2801, 0.8891], ["H", 0.8332, 0.0118, 0.8473], ["H", 0.2177, 0.858, 0.9074], ["H", 0.6634, 0.7091, 0.8979]]}, "definitions": "The barrier for holes is the channel's valence edge less the insulator's, and that for electrons is the insulator's conduction edge less the channel's. By our own rule, the glass's valence edge passes over one filled level for every 20 anions, which in oxides usually puts it 0.2 to 0.7 eV under the highest, and with nitrogen can put it further. Its conduction edge passes over up to as many empty levels that are spread over fewer than ten atoms.", "run_times": ["r²SCAN and HSE06 on the channel in our DFT code, 2 runs (3 to 12 atoms): 22 to 28 s each on 16 vCPUs (AMD EPYC, Intel Xeon).", "melt, quench and vibrations of the glass with PET-MAD, 6 runs (105 atoms): 849 to 992 s each on 4 vCPUs (Intel Xeon).", "r²SCAN relaxation of the glass in our DFT code, 6 runs (105 atoms): 105 to 225 s each on 16 vCPUs (AMD EPYC).", "levels of the glass in our DFT code, once with HSE06 and twice with dielectric-dependent PBE0, 6 runs (105 atoms): 198 to 584 s each on 16 vCPUs (AMD EPYC, Intel Xeon).", "melt and quench of the film with PET-MAD, 16 runs (132 atoms): 910 to 2,129 s each on 4 vCPUs (AMD EPYC, Intel Xeon).", "relaxation of the sheet on the film with PET-MAD and D3, 16 runs (168 atoms): 279 to 630 s each on 4 vCPUs (AMD EPYC, Intel Xeon).", "r²SCAN+rVV10 relaxation of the stack in our DFT code, 16 runs (168 atoms): 64 to 217 s each on 16 vCPUs (AMD EPYC, Intel Xeon)."]}